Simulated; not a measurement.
{"formula": "Ta3Ni7", "space_group": "P-1", "property": "plasma frequency and Fermi velocity", "method": {"name": "r²SCAN", "program": "The DFT code and BoltzTraP2 26.3.1", "known_error": "In our tests on 28 metals, its plasma frequencies missed the measured ones by 13% in the median and were mostly too high, most of all in the magnets Fe and FeSn, at 1.7 and 2.6 times the measured."}, "notes": ["BoltzTraP2 interpolated the bands from 3466 irreducible k-points. The sums over the Fermi surface are at 300 K, without spin–orbit coupling. The plasma frequency is Drude's, unscreened. All electrons are taken to have one mean free path λ, which isn't calculated. Correlations that make electrons heavier are left out."], "values": {"plasma_frequency_eV": 1.75, "rms_fermi_velocity_1e5_m_per_s": 1.52, "resistivity_times_mean_free_path_1e-16_ohm_m2": 26.0, "lowest_plasma_frequency_eV": 1.56, "highest_plasma_frequency_eV": 1.96, "resistivity_times_mean_free_path_along_best_axis_1e-16_ohm_m2": 20.8, "resistivity_times_mean_free_path_along_worst_axis_1e-16_ohm_m2": 32.5}, "structure": {"cell": {"a": 6.278, "b": 6.41, "c": 7.443, "alpha": 103.16, "beta": 104.4, "gamma": 112.9}, "sites": [["Ta", "2i", 0.0066, 0.2247, 0.3576], ["Ta", "2i", 0.3435, 0.4712, 0.1271], ["Ta", "2i", 0.3948, 0.0503, 0.2728], ["Ni", "1a", 0, 0, 0], ["Ni", "1h", 0.5, 0.5, 0.5], ["Ni", "2i", 0.058, 0.2041, 0.767], ["Ni", "2i", 0.1162, 0.6735, 0.9591], ["Ni", "2i", 0.2282, 0.6815, 0.3998], ["Ni", "2i", 0.2602, 0.5584, 0.7041], ["Ni", "2i", 0.3176, 0.1296, 0.5906], ["Ni", "2i", 0.3983, 0.1192, 0.9401]], "relaxed_in": "r²SCAN", "starting_structure": "a calculated one from the Open Quantum Materials Database"}, "ground_state": {"method": "r²SCAN", "program": "dft", "energy_above_hull_meV_per_atom": 21, "magnetic_order": "none"}, "notes_on_the_results": {"notes": ["The plasma frequency is 1.96 eV at 2° from [01−1], 1.72 at 10° from the normal to the bc plane and 1.56 at 14° from [011], with a root mean square of 1.75. On their own k-mesh, these sums have 0.63 states per eV and atom at the Fermi level.", "The resistivity times λ is 20.8 × 10⁻¹⁶ Ω m² at 4° from [01−1], 27.4 at 7° from the normal to the bc plane and 32.5 at 10° from [011], with a harmonic mean of 26.0."]}, "run_times": {"this_property": ["r²SCAN single point with band energies, 15 runs (20 atoms, 210 k-points): from 47 s to 3.0 min (both of those: bands at 495 k-points) on 16 vCPUs, summing to 27 min.", "BoltzTraP2, band interpolation and Boltzmann transport, 3 runs (20 atoms, 9 bands): from 3 s (170 irreducible k-points) to 7 s (1,238 irreducible k-points) on 4 vCPUs (AMD EPYC), summing to 13 s.", "BoltzTraP2, band interpolation and Boltzmann transport (20 atoms, 9 bands, 3,466 irreducible k-points): 26 s on 32 vCPUs (Intel Xeon).", "Together these used 7.5 vCPU-hours."]}}